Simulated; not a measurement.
{"formula": "In2NpI4Br2", "space_group": "C2/m", "property": "band gap", "method": {"name": "HSE06, without phonons or spin–orbit coupling", "program": "dft", "known_error": "We have no test on such magnets, and in our tests on four magnetic dioxides of actinides HSE06 missed the measured gap by 0.3 eV on average."}, "notes": ["Spin–orbit coupling, which is left out, splits the 5f bands of neptunium, and may change this gap markedly.", "Coordinates of k are in the reciprocal axes of the conventional cell.", "The remaining notes are on the crystal's structure and ground state.", "A partly filled 5f shell has several states in r²SCAN, and a calculation can end in one that is up to 0.1 eV per atom above the lowest, with another gap and another ranking of the magnetic orders.", "The ground state's moments on neptunium are the spins alone, without the orbital moments that spin–orbit coupling brings. The real moments on neptunium, and their order, may be quite different, or they may vanish.", "r²SCAN puts the filled 5f levels of neptunium too high and the empty ones too low, so the real gap may be much wider than r²SCAN's, as it was by 1.5 to 2 eV in our tests of three dioxides.", "r²SCAN+rVV10 can choose the wrong magnetic order, or give one to a crystal that really has none."], "caution": "The crystal's structure or ground state is in some doubt; see the notes after the results.", "structure": {"cell": {"a": 13.268, "b": 8.166, "c": 6.729, "beta": 101.42}, "sites": [["In", "4i", 0.3063, 0, 0.7828], ["Np", "2a", 0, 0, 0], ["I", "8j", 0.1041, 0.256, 0.7917], ["Br", "4i", 0.1635, 0, 0.3154]], "relaxed_in": "r²SCAN+rVV10", "starting_structure": "a calculated one from the Alexandria database"}, "values": {"band_gap_eV": 1.82, "gap_type": "direct", "valence_top_at": "zone-boundary point k = (0.5, 0.5, −0.5)", "conduction_bottom_at": "zone-boundary point k = (0.5, 0.5, −0.5)", "least_direct_gap_eV": 1.82, "band_gap_with_spin_orbit_eV": null}, "ground_state": {"method": "r²SCAN+rVV10", "program": "dft", "energy_above_hull_meV_per_atom": 126, "band_gap_eV": 1.04, "band_gap_with_spin_orbit_eV": 1.04, "magnetic_order": "ferromagnetic", "kind_of_order_is_decided_in_this_method": false}, "notes_on_the_results": {"notes": ["Both edges belong to the majority spin.", "HSE06 with spin–orbit coupling isn't set up here for magnets. The change that the coupling makes in r²SCAN+rVV10 would leave a gap of 1.82 eV, but what it does to this partly filled shell there needn't hold in HSE06.", "The remaining notes are on the crystal's structure and ground state.", "The crystal's relaxation moved far from the starting structure.", "The magnetic order is undecided, since the lowest states are too close to rank with confidence.", "The gap depends on the order: in r²SCAN+rVV10 and on the same k-points, another state, with opposed spins and no net moment, has a gap that is 0.07 eV wider.", "A run with spin–orbit coupling can settle in several states, so it was started both afresh and from the saved density of a run without the coupling. The start from the density gives the values with the coupling, since it ended 775 meV per Np atom below the fresh start, which had a gap of 0.58 eV. These starts can't rule out a still lower state. Each run that read the density was on the DFT code, and its time includes a repeat of the run that saved it."]}, "run_times": {"this_property": ["HSE06 single point with band energies, 2 runs (9 atoms, 3×3×3 k-mesh, bands at 6 k-points, spin-polarised): 3.1 to 4.3 min each on 16 vCPUs (Intel Xeon).", "PBEsol+U single point, 3 runs (9 atoms, 9 k-points, spin-polarised): 8 to 59 s each on 4 vCPUs (Intel Xeon), summing to 85 s.", "PBEsol+U search for the lowest filling of the orbitals (9 atoms, 9 k-points, spin-polarised, light settings): 85 s on 4 vCPUs (Intel Xeon).", "Together these used 2.2 vCPU-hours."]}}